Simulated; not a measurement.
{"formula": "SrAu7In2Si2", "space_group": "C2/m", "property": "relaxed structure and formation energy", "method": {"name": "r²SCAN", "program": "dft", "known_error": "On alloys and other crystals with few anions or none in our tests, it missed measured formation enthalpies by 0.05 eV per atom and volumes by 1.5% on average. Its competing phases and elements may have used any of our builds. Put on one zero, their energies agreed within 0.13 meV per atom in nine of ten, but about one magnetic run in fifty ended in another state."}, "notes": ["A learned potential took the relaxation's first steps, and DFT finished it. No distortion of lower symmetry was looked for, except any that an order of spins or orbitals brings, so the crystal may be unstable against one.", "The values with spin–orbit coupling rest on a further run, with no atom moved. All the others leave it out.", "The hull is built from a list of measured and predicted phases of these elements, in the same method. Most of those were relaxed by a learned potential and then loosely by DFT, which in a few left the potential's cell as it was.", "In our tests the cohesive energies of 22 transition metals missed by 0.4 eV per atom on average, and a compound carries its elements' errors in proportion.", "The states at the Fermi level are averaged over about 0.1 eV.", "A label such as Au1 counts that element's sites, in the structure's order.", "The formation energy is relative to fcc Sr (ferromagnetic in r²SCAN, unlike the real metal; the moments lower that metal by about 8 meV per Sr atom), fcc Au, tetragonal In and diamond Si.", "Our list of phases has no other structure of this formula, so none was compared."], "structure": {"cell": {"a": 6.848, "b": 6.972, "c": 11.023, "beta": 100.04}, "sites": [["Sr", "2a", 0, 0, 0], ["Au", "2b", 0, 0.5, 0], ["Au", "4i", 0.3628, 0, 0.5799], ["Au", "8j", 0.1152, 0.2977, 0.7793], ["In", "4i", 0.1061, 0, 0.3679], ["Si", "4i", 0.295, 0, 0.7942]], "relaxed_in": "r²SCAN", "before_relaxation": {"source": "a calculated one from the Alexandria database", "space_group": "C2/m", "cell": {"a": 6.988, "b": 7.012, "c": 11.127, "beta": 100.32}, "sites": [["Sr", "2a", 0, 0, 0], ["Au", "2b", 0, 0.5, 0], ["Au", "4i", 0.3707, 0, 0.5824], ["Au", "8j", 0.1162, 0.2953, 0.7861], ["In", "4i", 0.1149, 0, 0.368], ["Si", "4i", 0.2956, 0, 0.7924]]}}, "values": {"formation_energy_eV_per_atom": -0.268, "energy_above_hull_meV_per_atom": 82, "cohesive_energy_eV_per_atom": 3.59, "band_gap_eV": 0.0, "states_at_fermi_level_per_eV_per_atom": 0.36, "unenhanced_sommerfeld_coefficient_mJ_per_K2_per_mol_of_atoms": 0.86, "density_g_per_cm3": 11.23, "volume_Å3_per_atom": 21.59, "magnetic_order": "none", "formation_energy_with_spin_orbit_eV_per_atom": -0.271, "band_gap_with_spin_orbit_eV": 0.0, "states_at_fermi_level_with_spin_orbit_per_eV_per_atom": 0.37, "dimensions_of_bonding": 3, "is_polar": false, "nearest_neighbours_Å": {"Au–Si": 2.4, "Au–In": 2.67, "Sr–Si": 3.29}, "neighbours": {"Sr": "2 Si at 3.29 Å and 12 Au at 3.39 to 3.55 Å", "Au1": "2 Si at 2.45 Å (180° apart), 4 Au at 3.03 Å and 4 Sr (2 at 3.42 and 2 at 3.49 Å)", "Au2": "1 Si at 2.48 Å, 2 In at 2.67 and 3.36 Å and 3 Au (1 at 2.79 and 2 at 2.91 Å)", "Au3": "2 Si at 2.40 and 2.64 Å, 3 Au (1 at 2.82, 1 at 2.91 and 1 at 3.03 Å), 2 In at 2.89 and 3.06 Å and 2 Sr at 3.39 and 3.55 Å [2 more Au at 3.49 Å]", "In": "6 Au at 2.67 to 3.36 Å and 1 Si at 3.00 Å", "Si": "6 Au at 2.40 to 2.64 Å, 1 In at 3.00 Å and 1 Sr at 3.29 Å"}, "shortest_distances_of_other_pairs_Å": {"In–In": 3.47, "Sr–In": 3.99}, "lowest_mixture_of_other_formulas": [{"formula": "SrAu3Si", "space_group": "P4/nmm", "share_of_atoms": 0.417, "formation_energy_eV_per_atom": -0.606, "structure_is_by_analogy": true}, {"formula": "AuIn", "space_group": "Cmcm", "share_of_atoms": 0.333, "formation_energy_eV_per_atom": -0.28, "structure_is_from": "our own calculations"}, {"formula": "Au4Si", "space_group": "I-42m", "share_of_atoms": 0.208, "formation_energy_eV_per_atom": -0.019, "structure_is_from": "OQMD"}, {"formula": "Si", "share_of_atoms": 0.042}], "energy_above_that_mixture_meV_per_atom": 82}, "notes_on_the_results": {"notes": ["No lower state came from starting with parallel spins."]}, "run_times": {"relaxation_and_ground_state": ["The learned potential PET-MAD, first guess at the structure, which DFT may not use (12 atoms): 10 s on 4 vCPUs (AMD EPYC).", "r²SCAN single point, 2 runs (12 atoms): 14 s (120 k-points, light settings) and 15 s (48 k-points, spin-polarised) on 4 vCPUs (AMD EPYC).", "r²SCAN single point, 3 runs (12 atoms): from 8 s (120 k-points, spin-polarised, light settings) to 14 s (384 k-points) on 16 vCPUs (AMD EPYC), summing to 32 s.", "r²SCAN relaxation (12 atoms, 180 k-points, 6 steps): 17 s on 16 vCPUs (AMD EPYC).", "r²SCAN single point with band energies (12 atoms, 192 k-points, bands at 241 k-points): 19 s on 16 vCPUs (AMD EPYC).", "r²SCAN single point with density of states (12 atoms, 75 k-points, 600-point k-mesh for the density of states): 15 s on 16 vCPUs (AMD EPYC).", "r²SCAN+SOC single point with density of states (12 atoms, 75 k-points, 600-point k-mesh for the density of states): 51 s on 16 vCPUs (AMD EPYC).", "Together these used 38 vCPU-minutes."]}}